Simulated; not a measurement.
{"formula": "K8Cr4UO18(NO3)2", "space_group": "P-1", "property": "orbital make-up of the electronic states", "method": {"name": "r²SCAN, with Löwdin's projections of the states", "program": "our DFT code", "known_error": "In our tests on 61 crystals, our DFT code and VASP agreed within 0.05 eV on a centre and 1 point on a share nine times in ten, but another choice of orbitals often changes a share by 10 to 60% of itself, and typically moves a centre by 0.1 eV, or by 0.3 for an early metal's d and 0.7 for a metal's p."}, "notes": ["Our DFT code projects the states on free atoms' orbitals, made orthogonal by Löwdin's method, and our own script averages over energy, so counts and shares are approximate.", "A shell's centre is the mean energy of the middle 80% of its filled states, over all its element's atoms, and its marks are the means around their 10% and 90% points. Its count includes its share of the bonds, so a formally empty shell has one too.", "What a shell has below the lowest energy that is counted, as in the 2s bands of N, O and F, is left out, so its count can be short.", "Energies are from the valence-band top, and states are counted down to −12 eV, or −17 for K 3p. A shell may have gaps between its marks, so its centre is a mean and needn't be a level. Weight in a distant band can pull a mark far out, and the centre too.", "In reality the 5f states of U are much changed by spin–orbit coupling and by correlation, which are left out, so their figures are only a rough guide.", "The shares of the highest filled and the lowest empty state are means over any states that are degenerate with them. Those within 0.3 eV can differ, since a flatter band nearby can outweigh that state.", "The rest of the states lies in shells that aren't named, such as most elements' outer s, or in no orbital, as between the atoms. Most metals' empty p shells aren't projected on, so their neighbours' counts and shares take in part of that weight.", "The d shell of U is wide enough to take in part of the neighbours' states, so its weight in the filled states can be too high.", "The remaining notes are on the crystal's structure and ground state.", "Where empty 5f levels set the gap, that in r²SCAN can be far narrower than a hybrid functional's, and we haven't tested it against measurement.", "With spin–orbit coupling a gap in r²SCAN is usually too narrow, so it needn't be nearer the real one than the gap without."], "caution": "The crystal's structure or ground state is in some doubt; see the notes after the results.", "structure": {"cell": {"a": 6.993, "b": 9.712, "c": 9.688, "alpha": 105.84, "beta": 98.32, "gamma": 93.11}, "sites": [["K", "2i", -0.0067, 0.2632, 0.7529], ["K", "2i", 0.2581, 0.5098, 0.5433], ["K", "2i", 0.383, 0.0933, 0.3522], ["K", "2i", 0.3877, 0.6874, 0.9441], ["Cr", "2i", 0.1227, 0.8737, 0.6347], ["Cr", "2i", 0.1477, 0.3898, 0.1618], ["U", "1a", 0, 0, 0], ["N", "2i", 0.4974, 0.7023, 0.2916], ["O", "2i", 0.0095, 0.4705, 0.2739], ["O", "2i", 0.0175, 0.2411, 0.0398], ["O", "2i", 0.0129, 0.9844, 0.7637], ["O", "2i", 0.0406, 0.2468, 0.4759], ["O", "2i", 0.2185, 0.4958, 0.0728], ["O", "2i", 0.2287, 0.9661, 0.5465], ["O", "2i", 0.2608, 0.0059, 0.0456], ["O", "2i", 0.2841, 0.7942, 0.7138], ["O", "2i", 0.3352, 0.3445, 0.2533], ["O", "2i", 0.3801, 0.3653, 0.7745], ["O", "2i", 0.4112, 0.7933, 0.2433], ["O", "2i", 0.46, 0.6783, 0.4064]], "relaxed_in": "r²SCAN", "starting_structure": "a measured one from the Crystallography Open Database"}, "values": {"filled_shells": {"K 3p": {"electrons_per_atom": 6.0, "centre_eV": -11.15, "lower_mark_eV": -11.4, "upper_mark_eV": -11.0}, "Cr 3d": {"electrons_per_atom": 3.9, "centre_eV": -3.67, "lower_mark_eV": -4.1, "upper_mark_eV": -3.1}, "U 6d": {"electrons_per_atom": 1.7, "centre_eV": -3.28, "lower_mark_eV": -4.4, "upper_mark_eV": -2.0}, "U 5f": {"electrons_per_atom": 2.6, "centre_eV": -1.72, "lower_mark_eV": -3.3, "upper_mark_eV": -0.3}, "N 2p": {"electrons_per_atom": 1.8, "centre_eV": -7.57, "lower_mark_eV": -7.8, "upper_mark_eV": -7.2}, "O 2p": {"electrons_per_atom": 4.7, "centre_eV": -2.13, "lower_mark_eV": -5.1, "upper_mark_eV": -0.5}}, "shares_within_0.3_eV_of_the_valence_band_top_percent": {"O 2p": 91, "U 5f": 6, "the rest": 3}, "shares_within_0.3_eV_of_the_conduction_band_bottom_percent": {"U 5f": 72, "Cr 3d": 15, "O 2p": 11, "the rest": 2}, "shares_of_the_highest_filled_state_percent": {"O 2p": 99, "U 5f": 1, "the rest": 1}, "shares_of_the_lowest_empty_state_percent": {"U 5f": 96, "Cr 3d": 2, "O 2p": 2}}, "ground_state": {"method": "r²SCAN", "program": "our DFT code", "energy_above_hull_meV_per_atom": 0, "magnetic_order": "none"}, "notes_on_the_results": {"notes": ["The highest energy at which K 3p holds most of the states is −10.88 eV, and the next band begins 1.15 eV above that.", "The remaining notes are on the crystal's structure and ground state.", "The ground state's band edges weren't searched for again with spin–orbit coupling, so its gap with that may be too wide."]}, "run_times": {"this_property": ["Our DFT code, r²SCAN single point with density of states (39 atoms, 36 k-points, 288-point k-mesh for the density of states): 3.1 min on 16 vCPUs (AMD EPYC)."]}}